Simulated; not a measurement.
{"formula": "LaYSc2", "space_group": "Fm-3m", "property": "relaxed structure and formation energy", "method": {"name": "r²SCAN", "program": "dft", "known_error": "On alloys and other crystals with few anions or none in our tests, it missed measured formation enthalpies by 0.05 eV per atom and volumes by 1.5% on average. Its competing phases and elements may have used any of our builds. Put on one zero, their energies agreed within 0.13 meV per atom in nine of ten, but about one magnetic run in fifty ended in another state."}, "notes": ["A learned potential took the relaxation's first steps, and DFT finished it. No distortion of lower symmetry was looked for, except any that an order of spins or orbitals brings, so the crystal may be unstable against one.", "The hull is built from a list of measured and predicted phases of these elements, in the same method. Most of those were relaxed by a learned potential and then loosely by DFT, which in a few left the potential's cell as it was.", "In our tests the cohesive energies of 22 transition metals missed by 0.4 eV per atom on average, and a compound carries its elements' errors in proportion.", "The states at the Fermi level are averaged over about 0.1 eV.", "The formation energy is relative to double hcp La, hcp Y (ferromagnetic in r²SCAN, unlike the real metal; the moments lower that metal by about 40 meV per Y atom) and hcp Sc (ferromagnetic in r²SCAN, unlike the real metal; the moments lower that metal by about 40 meV per Sc atom).", "Our list of phases has no other structure of this formula, so none was compared."], "caution": "Some of these results are doubtful; see the notes after them.", "values": {"formation_energy_eV_per_atom": 0.084, "energy_above_hull_meV_per_atom": 84, "cohesive_energy_eV_per_atom": 3.94, "band_gap_eV": 0.0, "states_at_fermi_level_per_eV_per_atom": 1.16, "unenhanced_sommerfeld_coefficient_mJ_per_K2_per_mol_of_atoms": 2.74, "density_g_per_cm3": 4.42, "volume_Å3_per_atom": 29.86, "magnetic_order": "none", "dimensions_of_bonding": 3, "is_polar": false, "nearest_neighbours_Å": {"La–Sc": 3.39, "Y–Sc": 3.39}, "neighbours": {"La": "8 Sc at 3.39 Å and 6 Y at 3.91 Å", "Y": "8 Sc at 3.39 Å and 6 La at 3.91 Å", "Sc": "4 Y at 3.39 Å, 4 La at 3.39 Å and 6 Sc at 3.91 Å"}, "lowest_mixture_of_other_formulas": [{"formula": "Sc", "share_of_atoms": 0.5}, {"formula": "La", "share_of_atoms": 0.25}, {"formula": "Y", "share_of_atoms": 0.25}], "energy_above_that_mixture_meV_per_atom": 84}, "structure": {"cell": {"a": 7.818}, "sites": [["La", "4a", 0, 0, 0], ["Y", "4b", 0.5, 0.5, 0.5], ["Sc", "8c", 0.25, 0.25, 0.25]], "relaxed_in": "r²SCAN", "before_relaxation": {"source": "a calculated one from the Alexandria database", "space_group": "I4/mmm", "cell": {"a": 5.128, "c": 8.919}, "sites": [["La", "2a", 0, 0, 0], ["Y", "2b", 0, 0, 0.5], ["Sc", "4d", 0, 0.5, 0.25]]}}, "notes_on_the_results": {"notes": ["The crystal's relaxation moved far from the starting structure.", "The crystal's relaxation began in space group I4/mmm with 4 atoms in the primitive cell, and ended within 0.03 Å of the higher symmetry of space group Fm-3m.", "No lower state came from starting with parallel or opposed spins."]}, "run_times": {"relaxation_and_ground_state": ["The learned potential PET-MAD, first guess at the structure, which DFT may not use (4 atoms): 11 s on 4 vCPUs (AMD EPYC).", "r²SCAN single point, 16 runs: from 7 s (4 atoms, 432 k-points, light settings) to 41 s (8 atoms, 216 k-points, spin-polarised, light settings) on 4 vCPUs (Intel Xeon), summing to 4.3 min.", "r²SCAN relaxation, 4 runs (4 atoms): from 20 s (7×7×7 k-mesh, 5 steps) to 51 s (400 k-points, spin-polarised, 9 steps) on 4 vCPUs (Intel Xeon), summing to 2.6 min.", "r²SCAN single point with band energies (4 atoms, 7×7×7 k-mesh, bands at 72 k-points): 12 s on 4 vCPUs (Intel Xeon).", "Together these used 29 vCPU-minutes."]}}